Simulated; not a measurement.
{"title": "The resistivity that dilute Al adds to RhSi", "method": "Plane-wave PAW DFT in our DFT code, at 570 eV with a Fermi–Dirac smearing of 0.1 eV. In a small cell of 64 sites, r²SCAN relaxed each defect from one or more shaken starts with no symmetry, and the lowest end was searched for lower electronic and magnetic states in each functional but LAK, which is run without spin, and only where r²SCAN finds no moment. A moment that gains under 0.01 eV is dropped. That form, and up to two within 0.2 eV of it, were then relaxed with their symmetry held in a large cell of 192 sites at the crystal's own lattice, which chose between them. The resistivity is that of a lone defect in the infinite metal, to all orders in the large cell's self-consistent potential (on 3×3×3 k-points), and is averaged over its equivalent sites and orientations. One at.% is one defect for each 100 of the crystal's atoms. PBEsol, RPBE and LAK take the same structure, scaled to their own volume of the crystal. It's the cold, dilute limit, with no phonons, clusters or Kondo effect, and with no spin–orbit coupling unless that is named.", "our tests": "In our r²SCAN tests on about ten symmetric defects in six good metals, a denser mesh or a smearing of 0.04 eV changed the resistivity by at most 2%, and a cell of half the size by at most 4% (or 5% for one very weak scatterer). On 28 impurities' places, about twice as many fresh starts of the same kinds found nothing lower by more than about 0.01 eV, but other kinds of start often did. The functionals' spread is no bound on the error. Where H, B, C, N, O, F, P, S, Cl or Ar stands for a host atom, it was also searched from farther off that site. That found a lower form or pair at about one site in five, as their records say. Other guests had that search only in a few roomy hosts. About 600 of the searched sites also had a wider search in VASP, which led to a still lower form or pair at about 4% of them, so some of the rest probably have one too.", "lab check": "This method passed its lab check on elemental metals. The main method differed from the measured residual resistivities of 67 solutes and vacancies, in 12 elemental metals, by 30% on average, where our limit for passing is 35%. The 6 vacancies were off by a factor of 1.6 on average (5 too high), and the 12 solutes in cobalt by a factor of 1.6 on average (11 too low). The worst was a magnetic solute, too low by a factor of 4.9 in r²SCAN, but within a quarter in three other functionals. The main method differed from 6 less certain values, among them Ru's only two, by a factor of 2.3 on average. We found no measurement for Rh, Ir or a compound.", "host": {"formula": "RhSi", "structure": "MnP type", "space group": "Pnma (62)", "a, b and c in r²SCAN, Å": [5.545, 3.095, 6.372]}, "defects": [{"defect": "Al on the Si site", "the added resistivity in the dilute limit, in µΩ·cm per at.%, as a mean over directions": {"r²SCAN": 23.7, "PBEsol": 24.1, "RPBE": 25.7, "LAK": 24.9}, "the methods' range, as % of their mean": 8, "that resistivity along each axis, in r²SCAN": {"a": 51.8, "b": 4.64, "c": 14.8}, "that resistivity from the small cell, in r²SCAN": {"relaxed": 23.9, "with the host's atoms left on their sites": 23.0}, "the relaxed defect, in r²SCAN": {"nearest atoms' distances from it, Å (and those of their sites in the perfect crystal)": ["1 Rh at 2.46 (2.40)", "2 Rh at 2.48 (2.42)", "1 Rh at 2.52 (2.48)", "2 Rh at 2.55 (2.49)", "2 Si at 2.67 (2.68)", "2 Si at 3.06 (3.09)"], "largest move of a host atom, Å": 0.06, "swelling of the crystal at a fixed number of sites, Å³, from the stress": 1.7, "Bader charge, e": 2.06, "host atoms' median Bader charges, e": {"Si": 0.81, "Rh": -0.81}}, "search": {"starts": 1}, "doubts": ["Some of these results are doubtful; see the notes after them."], "notes_on_the_results": {"doubts": ["Defects add very much in this crystal, as they do in semimetals. The value is only the slope at vanishing concentration, with the pure, cold crystal's Fermi level. A whole at.% would shift and blur the bands, and may add far less, as it may at room temperature."]}}, {"defect": "Al on the Rh site", "the added resistivity in the dilute limit, in µΩ·cm per at.%, as a mean over directions": {"r²SCAN": 168.0, "PBEsol": 168.0, "RPBE": 179.0, "LAK": 175.0}, "the methods' range, as % of their mean": 6, "that resistivity along each axis, in r²SCAN": {"a": 373.0, "b": 43.7, "c": 88.3}, "that resistivity from the small cell, in r²SCAN": {"relaxed": 138.0, "with the host's atoms left on their sites": 149.0}, "the relaxed defect, in r²SCAN": {"nearest atoms' distances from it, Å (and those of their sites in the perfect crystal)": ["1 Si at 2.50 (2.34)", "2 Si at 2.58 (2.42)", "2 Si at 2.61 (2.53)", "1 Rh at 2.70 (2.84)", "1 Si at 2.70 (2.61)", "2 Rh at 2.78 (2.87)", "1 Rh at 2.80 (2.91)", "2 Rh at 3.09 (3.10)"], "largest move of a host atom, Å": 0.16, "distance from the site's middle, Å": 0.17, "swelling of the crystal at a fixed number of sites, Å³, from the stress": 3.3, "Bader charge, e": 2.08, "host atoms' median Bader charges, e": {"Si": 0.8, "Rh": -0.81}}, "search": {"starts": 1}, "doubts": ["Some of these results are doubtful; see the notes after them."], "notes_on_the_results": {"doubts": ["Defects add very much in this crystal, as they do in semimetals. The value is only the slope at vanishing concentration, with the pure, cold crystal's Fermi level. A whole at.% would shift and blur the bands, and may add far less, as it may at room temperature.", "The small cell's value is 18% lower, so the large one's may not have converged."]}}], "where it sits": {"about": "Each place's energy over the lowest one's, in eV, with any host atom that it replaces returned to the crystal. Vibrations are left out, and this doesn't say how much dissolves. The energies depend on the host's chemical potentials, and are given at the two outer bounds, where one of its own point defects costs nothing. A compound that forms a second phase first can stop an eV or more short of either. A functional is left out if those defects lack it, or if in it they would form by themselves. A place that is lowest at both bounds is lowest at any composition, and otherwise these don't settle it.", "at the bound that is rich in Rh": {"on the Si site": {"r²SCAN": 0.0, "PBEsol": 0.0, "RPBE": 0.0}, "on the Rh site": {"r²SCAN": 4.89, "PBEsol": 4.82, "RPBE": 4.51}}, "at the bound that is rich in Si": {"on the Si site": {"r²SCAN": 1.31, "PBEsol": 1.2, "RPBE": 1.17}, "on the Rh site": {"r²SCAN": 0.0, "PBEsol": 0.0, "RPBE": 0.0}}, "halfway between those": {"on the Si site": {"r²SCAN": 0.0, "PBEsol": 0.0, "RPBE": 0.0}, "on the Rh site": {"r²SCAN": 1.79, "PBEsol": 1.81, "RPBE": 1.67}}}, "series": ["The resistivity of Al in place of an atom in conductors for wiring (those whose own defects typically add over 60 µΩ·cm per at.%)", "The resistivity of foreign atoms on the Si site of RhSi", "The resistivity of foreign atoms on the Rh site of RhSi"], "structures, in r²SCAN": {"crystal": {"primitive vectors, Å": [[0.0, -3.0947, 0.0], [-5.545, 0.0, 0.0], [0.0, 0.0, -6.3721]], "atoms, Å": ["Si -1.7534 -2.3211 -0.3642", "Si -3.7915 -0.7737 -6.008", "Si -4.5259 -2.3211 -2.8219", "Si -1.0191 -0.7737 -3.5502", "Rh -2.7604 -2.3211 -4.4763", "Rh -2.7846 -0.7737 -1.8959", "Rh -5.5329 -2.3211 -5.0819", "Rh -0.0121 -0.7737 -1.2902"], "supercell, in primitive vectors": [[-3, 2, 0], [-3, -2, 0], [3, 0, 2]]}, "Al on the Si site": {"place in the crystal, Å": [-1.753, -2.321, -0.364], "nearest atoms, from there": ["Al 0.021 0 0.005", "Rh -1.061 -1.574 -1.573", "Rh -1.061 1.574 -1.573", "Rh 1.812 0 1.693", "Rh -1.024 0 2.302", "Rh 1.762 -1.598 -0.944", "Rh 1.762 1.598 -0.944", "Si -2.049 1.526 0.715", "Si -2.049 -1.526 0.715", "Si 0.001 -3.06 0", "Si 0.001 3.06 0", "Si 0.729 1.528 3.195", "Si 0.729 -1.528 3.195", "Si 0.734 -1.547 -3.185", "Si 0.734 1.547 -3.185", "Si 2.767 0 -2.441", "Si -2.767 0 -2.46", "Si 3.515 -1.539 0.723", "Si 3.515 1.539 0.723", "Rh 1.767 -3.07 1.657", "Rh 1.767 3.07 1.657", "Rh -1.009 3.064 2.26", "Rh -1.009 -3.064 2.26", "Rh -3.795 0 1.66", "Rh -3.82 1.546 -0.93", "Rh -3.82 -1.546 -0.93", "Rh -1.009 0 -4.123"]}, "Al on the Rh site": {"place in the crystal, Å": [-2.76, -2.321, -4.476], "nearest atoms, from there": ["Al 0.037 0 0.166", "Si -1.056 -1.608 -1.582", "Si -1.056 1.608 -1.582", "Si 1.017 0 -2.346", "Si -1.879 0 1.773", "Si 1.831 -1.67 0.96", "Si 1.831 1.67 0.96", "Rh 2.638 0 -0.547", "Rh -2.663 0 -0.594", "Rh -0.022 -1.495 2.503", "Rh -0.022 1.495 2.503", "Rh 0.006 -3.089 -0.009", "Rh 0.006 3.089 -0.009", "Si -1.753 -3.112 1.653", "Si -1.753 3.112 1.653", "Si 1.025 3.116 -2.269", "Si 1.025 -3.116 -2.269", "Rh -0.027 1.58 -3.799", "Rh -0.027 -1.58 -3.799", "Si 3.76 0 1.68", "Rh -2.765 -3.103 -0.603", "Rh -2.765 3.103 -0.603", "Si -3.794 1.56 0.922", "Si -3.794 -1.56 0.922", "Si 1.02 0 4.098", "Rh 2.778 3.149 -0.615", "Rh 2.778 -3.149 -0.615"]}}, "run_times": ["r²SCAN relaxation of the perfect crystal in our DFT code (8 atoms): 25 s on 8 vCPUs (AMD EPYC).", "r²SCAN relaxations from several starts, without symmetry, in our DFT code, 2 runs (64 atoms): 335 to 1,361 s each on 16 vCPUs (AMD EPYC, Intel Xeon).", "r²SCAN search for lower electronic states in our DFT code, 2 runs (64 atoms): 702 to 1,202 s each on 16 vCPUs (Intel Xeon, Intel Xeon Platinum 8259CL).", "PBEsol stresses of the perfect crystal, for its volume, in our DFT code (8 atoms): 35 s on 8 vCPUs (AMD EPYC).", "PBEsol search for lower electronic states in our DFT code, 2 runs (64 atoms): 231 to 246 s each on 16 vCPUs (Intel Xeon, Intel Xeon 6975P-C).", "RPBE stresses of the perfect crystal, for its volume, in our DFT code (8 atoms): 33 s on 8 vCPUs (AMD EPYC).", "RPBE search for lower electronic states in our DFT code, 2 runs (64 atoms): 355 to 399 s each on 16 vCPUs (AMD EPYC 9755, Intel Xeon 6975P-C).", "r²SCAN relaxation in our DFT code, 2 runs (192 atoms): 768 to 825 s each on 16 vCPUs (Intel Xeon, Intel Xeon 6975P-C).", "r²SCAN residual resistivity in our DFT code, 6 runs (64 to 192 atoms): 203 to 898 s each on 16 vCPUs (Intel Xeon, Intel Xeon 6975P-C, Intel Xeon Platinum 8375C).", "PBEsol residual resistivity in our DFT code, 2 runs (192 atoms): 624 to 812 s each on 16 vCPUs (Intel Xeon 6975P-C).", "RPBE residual resistivity in our DFT code, 2 runs (192 atoms): 633 to 871 s each on 16 vCPUs (Intel Xeon 6975P-C).", "LAK stresses of the perfect crystal, for its volume, in our DFT code (8 atoms): 53 s on 8 vCPUs (AMD EPYC).", "LAK residual resistivity in our DFT code, 2 runs (192 atoms): 760 to 1,007 s each on 16 vCPUs (Intel Xeon 6975P-C).", "r²SCAN single point on the perfect supercell in our DFT code, 2 runs (64 to 192 atoms): 18 to 45 s each on 16 vCPUs (AMD EPYC).", "PBEsol single point on the perfect supercell in our DFT code (192 atoms): 60 s on 16 vCPUs (Intel Xeon).", "RPBE single point on the perfect supercell in our DFT code (192 atoms): 29 s on 16 vCPUs (AMD EPYC).", "r²SCAN stresses of the perfect crystal, for its volume, in our DFT code (8 atoms): 57 s on 8 vCPUs (AMD EPYC)."]}